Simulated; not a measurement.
{"formula": "CuZrTiSe4", "space_group": "Imma", "property": "magnetic moments under pressure", "method": {"name": "r²SCAN, from cells of slightly less and more volume with the shape and atoms relaxed, at 0 K", "program": "dft", "known_error": "In our tests of r²SCAN on three strongly magnetic metals, the net moment's fall with pressure was within 12% of the measured one in two of them, but three times too small in YFe₂, and in 29 crystals whose d ln m/d ln V was 1 or more, another meta-GGA found no magnetic order in half, and typically differed by a factor of two in the rest."}, "notes": ["The remaining notes are on the crystal's structure and ground state.", "Without a U, r²SCAN can turn an insulating sulfide or selenide with moments into a metal, as r²SCAN did GaV₄S₈ in our tests, though most such metals had no gap in HSE06 either.", "r²SCAN can give a metal moments that are too large, or that the real one lacks, and can choose the wrong order."], "structure": {"cell": {"a": 7.563, "b": 7.647, "c": 10.735}, "sites": [["Cu", "4e", 0, 0.25, 0.6301], ["Zr", "4a", 0, 0, 0], ["Ti", "4c", 0.25, 0.25, 0.25], ["Se", "8h", 0, 0.0125, 0.2507], ["Se", "8i", 0.25, 0.25, 0.4941]], "relaxed_in": "r²SCAN", "starting_structure": "a calculated one from the Alexandria database"}, "values": {"log_moment_slope_with_log_volume": 0.95, "hydrostatic_bulk_modulus_GPa": 75.2}, "ground_state": {"method": "r²SCAN", "program": "dft", "energy_above_hull_meV_per_atom": 30, "magnetic_order": "ferromagnetic"}, "notes_on_the_results": {"notes": ["With 2% less and more volume (steps of 0.02 in ln V), and the shape and atoms relaxed, in the same magnetic order, the pressure changes by +1.57 and −1.44 GPa, which is a bulk modulus of 75.2 GPa. Each 1% of volume changes a by 0.35%, b by 0.30% and c by 0.35%.", "The integral of the spin density's size, which is 0.18 μB per atom, changes by −2.29% when squeezed and by +1.49% when stretched, so d ln m/d ln V is 0.95. The net moment changes by −0.015 and +0.007 μB per formula unit."]}, "run_times": {"this_property": ["r²SCAN relaxation in a fixed cell, 6 runs (14 atoms, 300 k-points, spin-polarised): from 24 s (2 steps) to 47 s (4 steps) on 16 vCPUs (AMD EPYC), summing to 3.5 min."]}}